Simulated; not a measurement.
{"formula": "TmNi2B2C", "space_group": "I4/mmm", "property": "sound speeds, the Debye temperature, and rough estimates of the thermal conductivity", "method": {"name": "Christoffel's equation for sound, starting from the crystal as relaxed in vdW-DF3-opt2", "program": "VASP 6.6.1", "run_in": "vdW-DF3-opt2", "by_quantity": ["Debye temperature, longitudinal speed of sound, transverse speed of sound: vdW-DF3-opt2, from the elastic constants"], "in_general": "The elastic constants, from strained cells in the ground state's own method, give the speeds and the Debye temperature. Cahill's model gives the conductivity of a glass, and Slack's formula a rough one for the crystal, with no scattering calculated and the anharmonicity guessed from Poisson's ratio. In our test on 51 measured crystals, with r²SCAN's elastic constants, Slack's was typically off by a factor of 2.6, either way. The ground state's own program gives the stresses. Our own scripts fit the elastic constants to them, and apply the published formulas.", "caveats": ["Our PAW files hold the 4f electrons of Tm in the core, as those of a trivalent ion, so its 4f moments and levels are left out unless a method treats that shell by name."]}, "values": {"longitudinal_sound_speed_of_a_polycrystal_in_km/s": 5.96, "shear_sound_speed_of_a_polycrystal_in_km/s": 3.01, "Debye_mean_of_the_sound_speeds_in_km/s": 3.33, "highest_sound_speed_in_any_direction_in_km/s": 6.65, "lowest_sound_speed_in_any_direction_in_km/s": 2.64, "acoustic_impedance_of_a_polycrystal_in_MRayl": 50.2, "Debye_temperature_from_the_elastic_constants_in_K": 453, "least_lattice_thermal_conductivity_at_300_K_by_Cahill's_model_in_W/(m_K)": 1.17, "lattice_thermal_conductivity_at_300_K_by_Slack's_formula_in_W/(m_K)": null}, "structure": {"cell": {"a": 3.475, "c": 10.443}, "sites": [["Tm", "2a", 0, 0, 0], ["Ni", "4d", 0, 0.5, 0.25], ["B", "4e", 0, 0, 0.3578], ["C", "2b", 0, 0, 0.5]], "relaxed_in": "vdW-DF3-opt2", "starting_structure": "a calculated one from the Materials Project"}, "notes_on_the_results": {"notes": ["Sound, from the elastic constants by VASP's vdW-DF3-opt2: in a polycrystal 5.96 km/s lengthwise and 3.01 in shear, from a bulk modulus of 198 GPa, a shear modulus of 76.4 GPa and a density of 8.42 g/cm³. Its acoustic impedance is 50.2 MRayl.", "The three waves' speeds in km/s are 5.87, 4.15 and 2.64 along a; 5.93, 2.64 and 2.64 along c. Over all directions they range from 2.64 to 6.65.", "Debye temperature: 453 K, from a mean speed of 3.33 km/s, which is over the single crystal's directions and weights the slowest waves most.", "Cahill's model gives 1.17 W/(m K) at 300 K for the conductivity that its lattice would have as a glass, which is roughly the least that it could have.", "In vdW-DF3-opt2 it is a metal, whose electrons carry and scatter heat, so Slack's estimate is left out."]}, "run_times": {"this_calculation": ["The learned potential PET-OMat, finite-difference Hessian to precondition DFT's relaxation, 4 runs (6 atoms): 9 to 10 s each on 4 vCPUs (AMD EPYC), summing to 38 s.", "VASP, vdW-DF3-opt2 relaxation in a fixed cell for the elastic constants, 4 runs (6 atoms, 19×19×19 k-mesh, 3 steps): 18 to 72 min each on 16 vCPUs (AMD EPYC), summing to 2.8 h.", "Together these used 45 vCPU-hours."]}}